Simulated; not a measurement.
{"formula": "Ca2Pt2Zn3", "space_group": "C2/m", "property": "electric field gradients and quadrupole couplings", "method": {"name": "r²SCAN", "program": "dft", "known_error": "These runs use's own PAW data, which differ from the ground state's."}, "notes": ["The gradients are for atoms at rest. Vzz is the tensor's principal value of largest size. A coupling is the size of eQVzz/h, for the isotope's tabulated quadrupole moment Q (Stone, IAEA, INDC(NDS)-0833, 2021). A site's number counts its element's sites in the structure's order.", "Spin–orbit coupling is left out, which can move the gradients at and beside Pt. In our tests it moved some heavy elements' by next to nothing, and Bi's in Bi₂Se₃ by over half.", "We haven't compared a gradient at Pt with measurement, so the known error doesn't cover it."], "caution": "Some of these results are doubtful; see the notes after them.", "values": {"sites": {"Ca": {"Vzz_1e21_V_per_m2": -3.14, "asymmetry": 0.44, "isotope": "43Ca", "quadrupole_coupling_size_MHz": 3.1, "highest_NQR_line_MHz": 0.65}, "Pt": {"Vzz_1e21_V_per_m2": 24.6, "asymmetry": 0.58, "Vzz_axis": "at 83° to its shortest bond (to Zn)"}, "Zn1": {"Vzz_1e21_V_per_m2": 9.72, "asymmetry": 0.34, "isotope": "67Zn", "quadrupole_coupling_size_MHz": 28.7, "highest_NQR_line_MHz": 8.42}, "Zn2": {"Vzz_1e21_V_per_m2": 5.84, "asymmetry": 0.82, "isotope": "67Zn", "quadrupole_coupling_size_MHz": 17.2, "highest_NQR_line_MHz": 4.69}}}, "structure": {"cell": {"a": 10.286, "b": 4.135, "c": 7.104, "beta": 114.89}, "sites": [["Ca", "4i", 0.3573, 0, 0.2285], ["Pt", "4i", 0.366, 0, 0.7966], ["Zn", "2a", 0, 0, 0], ["Zn", "4i", 0.1475, 0, 0.4383]], "relaxed_in": "r²SCAN", "starting_structure": "a calculated one from the Alexandria database"}, "ground_state": {"method": "r²SCAN", "program": "dft", "energy_above_hull_meV_per_atom": 28, "magnetic_order": "none"}, "notes_on_the_results": {"notes": ["By Löwdin's projections in the DFT code, Pt's d orbitals hold 9.31 electrons, and dxy + dx²−y² − (dxz + dyz)/2 − dz² is −0.03, with z along the axis of Vzz. These counts move charge from anions to cations, so they compare only between sites with like neighbours, and to about 0.03 electron. A positive imbalance makes Vzz more positive, but uneven p orbitals, which aren't counted, often outweigh it.", "The gradient at Pt is what is left of large parts that cancel.", "At Ca, Zn1 and Zn2, a coarser mesh of k-points may change the gradient by up to a quarter, or by 0.04 × 10²¹ V/m² where it is small.", "Where the asymmetry is near 1, Vzz's sign and axis say little."]}, "run_times": {"this_property": ["r²SCAN single point with electric field gradients (7 atoms, 2,916 k-points): 60 s on 16 vCPUs (Intel Xeon).", "r²SCAN single point with electric field gradients on a coarser k-mesh as a check (7 atoms, 1,470 k-points): 65 s on 4 vCPUs (Intel Xeon).", "r²SCAN single point (7 atoms, 672 k-points): 13 s on 16 vCPUs (AMD EPYC).", "Together these used 24 vCPU-minutes."]}}